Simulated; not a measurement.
{"formula": "Ag5ZnGa4", "space_group": "C2/m", "property": "relaxed structure and formation energy", "method": {"name": "r²SCAN", "program": "dft", "known_error": "On alloys and other crystals with few anions or none in our tests, it missed measured formation enthalpies by 0.05 eV per atom and volumes by 1.5% on average. Its competing phases and elements may have used any of our builds. Put on one zero, their energies agreed within 0.13 meV per atom in nine of ten, but about one magnetic run in fifty ended in another state."}, "notes": ["A learned potential took the relaxation's first steps, and DFT finished it. No distortion of lower symmetry was looked for, except any that an order of spins or orbitals brings, so the crystal may be unstable against one.", "The hull is built from a list of measured and predicted phases of these elements, in the same method. Most of those were relaxed by a learned potential and then loosely by DFT, which in a few left the potential's cell as it was.", "In our tests the cohesive energies of 22 transition metals missed by 0.4 eV per atom on average, and a compound carries its elements' errors in proportion.", "The states at the Fermi level are averaged over about 0.1 eV.", "A label such as Ag1 counts that element's sites, in the structure's order.", "The formation energy is relative to fcc Ag, hcp Zn and α-Ga.", "Our list of phases has no other structure of this formula, so none was compared."], "values": {"formation_energy_eV_per_atom": 0.073, "energy_above_hull_meV_per_atom": 96, "cohesive_energy_eV_per_atom": 2.65, "band_gap_eV": 0.0, "states_at_fermi_level_per_eV_per_atom": 0.29, "unenhanced_sommerfeld_coefficient_mJ_per_K2_per_mol_of_atoms": 0.68, "density_g_per_cm3": 8.37, "volume_Å3_per_atom": 17.53, "magnetic_order": "none", "dimensions_of_bonding": 3, "is_polar": false, "nearest_neighbours_Å": {"Zn–Ga": 2.62, "Ag–Ga": 2.64}, "neighbours": {"Ag1": "6 Ga (4 at 2.67 and 2 at 3.16 Å) and 6 Ag (4 at 2.90 and 2 at 3.00 Å) [cuboctahedron]", "Ag2": "4 Ga (1 at 2.64, 1 at 2.71 and 2 at 3.33 Å) and 7 Ag at 2.84 to 3.14 Å", "Ag3": "4 Ga (1 at 2.71, 1 at 2.73 and 2 at 3.00 Å), 2 Zn at 2.76 Å and 5 Ag (2 at 2.85, 2 at 3.00 and 1 at 3.14 Å)", "Zn": "6 Ga (4 at 2.62 and 2 at 3.05 Å), 4 Ag at 2.76 Å and 2 Zn at 3.00 Å [cuboctahedron]", "Ga1": "7 Ag at 2.64 to 3.33 Å, 4 Ga (2 at 2.77 and 2 at 3.00 Å) and 1 Zn at 3.05 Å", "Ga2": "2 Zn at 2.62 Å, 4 Ag (2 at 2.67 and 2 at 2.71 Å) and 4 Ga (2 at 2.77 and 2 at 3.00 Å)"}, "lowest_mixture_of_other_formulas": [{"formula": "Ag4ZnGa", "space_group": "Pnma", "share_of_atoms": 0.6, "formation_energy_eV_per_atom": -0.036, "structure_is_from": "Alexandria"}, {"formula": "Ga", "share_of_atoms": 0.267}, {"formula": "Ag3Ga", "space_group": "R3", "share_of_atoms": 0.133, "formation_energy_eV_per_atom": -0.014, "structure_is_by_analogy": true}], "energy_above_that_mixture_meV_per_atom": 96}, "structure": {"cell": {"a": 13.423, "b": 3.004, "c": 8.695, "beta": 90.14}, "sites": [["Ag", "2a", 0, 0, 0], ["Ag", "4i", 0.3232, 0, 0.0807], ["Ag", "4i", 0.3315, 0, 0.4411], ["Zn", "2c", 0, 0, 0.5], ["Ga", "4i", 0.165, 0, 0.2602], ["Ga", "4i", 0.492, 0, 0.2533]], "relaxed_in": "r²SCAN", "before_relaxation": {"source": "a calculated one from the Alexandria database", "space_group": "C2/m", "cell": {"a": 13.607, "b": 3.036, "c": 8.819, "beta": 90.54}, "sites": [["Ag", "2a", 0, 0, 0], ["Ag", "4i", 0.3251, 0, 0.0759], ["Ag", "4i", 0.3313, 0, 0.4412], ["Zn", "2c", 0, 0, 0.5], ["Ga", "4i", 0.1666, 0, 0.254], ["Ga", "4i", 0.4922, 0, 0.254]]}}, "notes_on_the_results": {"notes": ["No lower state came from starting with parallel spins."]}, "run_times": {"relaxation_and_ground_state": ["The learned potential PET-MAD, first guess at the structure, which DFT may not use (10 atoms): 21 s on 4 vCPUs (AMD EPYC).", "r²SCAN single point, 2 runs (10 atoms): 8 s (180 k-points, light settings) and 28 s (81 k-points, spin-polarised) on 4 vCPUs.", "r²SCAN single point, 3 runs (10 atoms): from 5 s (180 k-points, spin-polarised, light settings) to 13 s (540 k-points) on 16 vCPUs (AMD EPYC), summing to 23 s.", "r²SCAN relaxation, 2 runs (10 atoms): 13 s (240 k-points, 6 steps) and 68 s (540 k-points, 8 steps) on 16 vCPUs.", "r²SCAN single point with band energies (10 atoms, 270 k-points, bands at 366 k-points): 11 s on 16 vCPUs (AMD EPYC).", "Together these used 34 vCPU-minutes."]}}